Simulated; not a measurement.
{"step": "CNH* → NH* + C*", "face": "δ-Ni₂Si(100)", "about": "Part of a network of reactions for the thermal atomic layer deposition of Ni2Si on itself. The slab was cut from the crystal at rev-vdW-DF2's lattice (a = 5.016, b = 3.715, c = 7.040 Å), and is 6.9 Å thick, with its lowest 44% of atoms held and Ni outermost. In rev-vdW-DF2 it had the lowest surface energy, by only 1 to 3%, of 57 endings of 9 low-index faces that aren't polar, each in its smallest cell, at chemical potentials midway between those of the film's equilibria with its two neighbouring solids. In rev-vdW-DF2's tests of this slab with Cl, CO and an adatom, a finer k-mesh than the energies' moved an energy of adsorption by up to 0.007 eV (0.5%), a wider cell (where the site was the same) by 0.009 eV (0.7%), and more held layers by 0.07 eV (5.0%), where the percentages are of those energies' mean size. The film is taken to be this form of the crystal, though it may grow in another, or be amorphous.", "method": "Plane-wave PAW DFT in our DFT code. rev-vdW-DF2 made the structures and vibrations, from starts that learned potentials proposed, and r²SCAN+rVV10, optB88-vdW and RPBE are single points on those structures. optB88-vdW is close kin to rev-vdW-DF2, so their agreement shows little, and RPBE has no dispersion, so it binds large fragments too weakly. A star marks what is adsorbed. Each fragment is alone in its cell on a clean face, where a film that grows is crowded and rough. Energies are electronic, with no zero-point energy unless they say so. The slab is Ni48Si24, with its lowest 32 atoms held, in a cell of 1.05 nm² by 22.5 Å, with a dipole correction. Its k-mesh is 2×2 shifted for structures and 3×3 for energies, which are extrapolated from a Gaussian smearing of 0.2 eV. Each energy had a search for lower electronic states. rev-vdW-DF2's also tested for a magnet, and the other methods have spin only where it found one. Wavenumbers are with the slab held still, so by the reduced mass the stretch of a bond to one of its atoms is too low, by up to about half where that atom is much the lighter. Reactants and products are each at their lowest found, and apart, from runs that aren't among those timed here. Atoms count as bonded within 1.22 times the sum of their covalent radii plus 0.1 Å, and hollows of different stacking aren't told apart.", "search": "The learned potential PET-MAD began 18 scans and 40 guesses with the bonds half made, and refined the lowest, which it also tried at 24 other places. Another learned potential climbed from 32 copies of the lowest tops. DFT tried 3 of the lowest paths, and a lower one may exist. Moves between sites and conformers are taken to be faster than the step. One calculator jumped between all these structures, which is the likely cause of any warning on its trajectory's energy.", "known_errors": ["Against 15 barriers of small molecules on Ru, Rh, Ir and NiAl, derived from measurements (three are those of functionals that match molecular beams, one of them RPBE), the mean absolute error was 0.41 eV (46% of the mean size) in rev-vdW-DF2, 0.50 (55%) in r²SCAN+rVV10, 0.35 (39%) in optB88-vdW and 0.16 (18%) in RPBE. On average rev-vdW-DF2 put the 7 from the gas 0.56 eV (77%) too low, the 5 splittings on the surface 0.29 eV (31%) too low and the 3 recombinations 0.28 eV (22%) too high. In rev-vdW-DF2, 29 differences between them of over 0.2 eV (0.87 on average) were 58% off, and 86% had the right sign. So rev-vdW-DF2 missed our pass mark (0.2 eV and 25%, with differences under 50% off and 85% right in sign). RPBE met it. Trends between faces are barely tested. No measured case had a halogen, a precursor or a large ligand, or was on Mo or a silicide.", "A random 162 steps were searched again on PET-MAD alone, about three times as hard and from another seed. In rev-vdW-DF2 its top was over 0.1 eV lower (about 14% of a typical barrier) in 24, and that much higher in 11. Only 10 of the lower ones were converged saddles that lead to the products, and those were at most 0.5 eV lower.", "As a test of the program alone, VASP made r²SCAN+rVV10 single points on the same structures for 1099 steps of smaller fragments without spin. Its barriers differed from our DFT code's by a mean 0.004 eV (0.6% of their mean size), and by at most 0.03."], "outcome": "The top is a saddle that was converged on DFT's forces, with a negative curvature along its mode. DFT relaxations from its two sides gave the structures before and after it. Those could stop at 0.05 eV/Å, so either may be a shelf and no true minimum.", "top_above_the_reactants_eV": {"rev-vdW-DF2": 1.85, "r²SCAN+rVV10": 1.86, "optB88-vdW": 1.9, "RPBE": 2.01, "range": "0.16 eV, 8% of their mean size (0.05 eV without RPBE)"}, "reaction_energy_eV": {"rev-vdW-DF2": 0.78, "r²SCAN+rVV10": 0.69, "optB88-vdW": 0.83, "RPBE": 0.92, "range": "0.23 eV, 29% of their mean size (0.14 eV without RPBE)", "signs": "agree"}, "rates": {"about": "By transition-state theory, at kT/h over the highest in free energy of the top and the two sides, with no tunnelling, diffusion or count of equivalent paths. Where two fragments meet, a constant is per site, and is to be multiplied by both coverages. The adsorbate's atoms vibrate harmonically on a rigid slab, with imaginary modes and those under 50 cm⁻¹ raised to that, which understates the entropy of what is loosely bound.", "°C": [200, 300, 400], "forward": {"rev-vdW-DF2_zero_point_change_to_the_top_eV": -0.07, "rev-vdW-DF2_prefactor_over_the_top_at_300_°C_per_s": "4.0e+12", "log10_rate_constant_per_s": {"rev-vdW-DF2": [-6.4, -3.1, -0.7], "r²SCAN+rVV10": [-6.5, -3.2, -0.8], "optB88-vdW": [-7.0, -3.5, -1.1], "RPBE": [-8.2, -4.5, -1.9], "range": [1.8, 1.4, 1.2], "range_without_RPBE": [0.6, 0.4, 0.4]}}, "backward": {"rev-vdW-DF2_zero_point_change_to_the_top_eV": -0.06, "rev-vdW-DF2_prefactor_over_the_top_at_300_°C_per_s": "1.9e+13", "log10_rate_constant_per_s": {"rev-vdW-DF2": [2.3, 4.3, 5.7], "r²SCAN+rVV10": [1.3, 3.5, 5.0], "optB88-vdW": [2.3, 4.3, 5.7], "RPBE": [2.1, 4.1, 5.6], "range": [1.0, 0.8, 0.7], "range_without_RPBE": [1.0, 0.8, 0.7]}}}, "in_rev-vdW-DF2": {"apart": {"CNH*": "C to 1 Ni; N to 1 Ni", "C*": "C to 3 Ni and 1 Si", "NH*": "N to 2 Ni and 1 Si"}, "along_the_path": {"before": {"eV_against_the_top_on_the_structures_mesh": -1.13, "parting_C1–N2_Å": 1.36, "bonded": "C to 3 Ni; N to 1 Ni and 1 Si"}, "top": {"eV_against_the_top_on_the_structures_mesh": 0.0, "parting_C1–N2_Å": 2.12, "bonded": "C to 3 Ni and 1 Si; N to 1 Ni and 1 Si"}, "after": {"eV_against_the_top_on_the_structures_mesh": -0.69, "parting_C1–N2_Å": 3.1, "bonded": "C to 3 Ni and 1 Si; N to 2 Ni and 1 Si"}}, "at_the_top": {"bonds_to_the_slab_Å": {"C1–Ni(s)": [1.81, 1.84, 2.08], "C1–Si(s)": [2.03], "N2–Si(s)": [1.72], "N2–Ni(s)": [1.94]}, "own_bonds_Å": {"N2–H3": 1.02}, "bader_charge_e": -1.81, "bader_charges_e": {"C1": -0.81, "N2": -1.4, "H3": 0.4}, "work_function_eV": {"clean": 4.95, "with_it": 4.89}, "d_band_centre_of_the_bonded_atoms_when_clean_eV": -1.52, "largest_move_of_a_slab_atom_Å": 0.31, "wavenumbers_cm-1": "282i 200 258 354 416 638 675 800 3442", "structure_Å": "C1 0.00 0.00 0.48; N2 -2.07 -0.08 0.95; H3 -2.36 -0.01 1.93; Ni(s) -0.58 -0.67 -1.39; Si(s) 1.05 1.07 -0.89; Ni(s) -1.14 1.38 0.08; Ni(s) 1.29 -1.20 0.07; Si(s) -2.84 -0.41 -0.55"}}, "run_times": ["a search for a fragment's poses with the learned potential PET-MAD (75 atoms): 181 s on 16 vCPUs (AMD EPYC).", "a search for a step's saddles with the learned potential PET-MAD (75 atoms): 1,441 s on 16 vCPUs (AMD EPYC).", "rev-vdW-DF2 search for a saddle and its ends in our DFT code, with the learned potential PET-MAD choosing the steps (75 atoms): 523 s on 16 vCPUs (AMD EPYC).", "rev-vdW-DF2 relaxation of a slab in our DFT code (72 atoms): 23 s on 16 vCPUs (AMD EPYC).", "rev-vdW-DF2 single point on a slab in our DFT code, with a search for lower electronic states, 3 runs (72 to 75 atoms): 21 to 556 s each on 16 vCPUs (AMD EPYC, Intel Xeon).", "r²SCAN+rVV10 single point on a slab in our DFT code, with a search for lower electronic states, 2 runs (72 to 75 atoms): 89 to 103 s each on 16 vCPUs (AMD EPYC).", "optB88-vdW single point on a slab in our DFT code, with a search for lower electronic states, 2 runs (72 to 75 atoms): 32 to 48 s each on 16 vCPUs (AMD EPYC, Intel Xeon).", "RPBE single point on a slab in our DFT code, with a search for lower electronic states, 2 runs (72 to 75 atoms): 26 to 165 s each on 16 vCPUs (AMD EPYC, Intel Xeon).", "searches for saddles and their ends with a learned potential, and not DFT (75 atoms): 6 s on one shared H100.", "rev-vdW-DF2 force constants of an adsorbate by finite differences in our DFT code (75 atoms): 250 s on 16 vCPUs (AMD EPYC)."]}